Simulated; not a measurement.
{"fragment": "F", "formula": "F", "covered_by": "C*, 4 in the cell, or 3.9 a nm²", "face": "Ir(111)", "about": "Part of a network of reactions for the thermal atomic layer deposition of Ir on itself. The slab was cut from the crystal at rev-vdW-DF2's lattice (a = 3.859 Å), and is 11.1 Å thick, with its lowest 67% of atoms held. In rev-vdW-DF2's tests of this slab with Cl, CO and an adatom, a finer k-mesh than the energies' moved an energy of adsorption by up to 0.02 eV (1.0%), a wider cell (where the site was the same) by 0.05 eV (2.3%), and more held layers by 0.06 eV (2.9%), where the percentages are of those energies' mean size.", "method": "Plane-wave PAW DFT in our DFT code. rev-vdW-DF2 made the structures and vibrations, from starts that learned potentials proposed, and r²SCAN+rVV10, optB88-vdW and RPBE are single points on those structures. optB88-vdW is close kin to rev-vdW-DF2, so their agreement shows little. RPBE has no dispersion, so it binds large fragments too weakly, to the slab and to each other. A star marks what is adsorbed. Energies are electronic, with no zero-point energy unless they say so. PET-MAD ran with D3 dispersion. The slab is Ir96, with its lowest 64 atoms held, in a cell of 1.03 nm² by 27.5 Å, with a dipole correction. Its k-mesh is 2×2 shifted for structures and 3×3 shifted for energies, which are extrapolated from a Gaussian smearing of 0.2 eV. Each energy had a search for lower electronic states. rev-vdW-DF2's also tested for a magnet, and the other methods have spin only where it found one. In a bond or a structure the slab's atoms are marked (s) and the layer's (l), and z is from the slab's highest atom under the layer alone. Atoms count as bonded within 1.22 times the sum of their covalent radii plus 0.1 Å, and hollows of different stacking aren't told apart. Wavenumbers are with the slab held still, so by the reduced mass the stretch of a bond to one of its atoms is too low, by up to about half where that atom is much the lighter. The layer is held still too, so the stretch of a heavy atom's bond to one of its light atoms can be several times too low. The layer's copies are spectators, and whatever the equation names is added to them. Every structure has that same count, which stay whole on the slab but are arranged anew, and its energy is taken against the layer alone, as its own search arranged it, which needn't be the lowest way. What is added can squeeze the spectators into the rest of a small cell, which can cost more than on a wide face at this coverage. Only a metal atom that is added, bare or in a complex, may bond to spectators, and not if one of its ligands is their like. Any other bond to one counts as another species, and so as another step. Whether such a layer would form, or last at a process's temperature, isn't tested here.", "the_layer_alone_in_rev-vdW-DF2": {"copies_by_their_bonds": {"C to 3 Ir": 4}}, "known_errors": ["Against 9 binding energies of H, O and small molecules on Ru, Rh and Ir, derived from measurements, the mean absolute error was 0.33 eV (29% of the mean size) in rev-vdW-DF2, 0.49 (43%) in r²SCAN+rVV10, 0.33 (29%) in optB88-vdW and 0.29 (25%) in RPBE. In rev-vdW-DF2, all of them were too strong. RPBE's error is mostly that of NH₃ and two alkanes, which it binds too weakly or not at all. In rev-vdW-DF2, 7 differences between them of over 0.2 eV (0.61 on average) were 25% off, and 100% had the right sign. So rev-vdW-DF2 missed our pass mark (0.2 eV and 25%, with differences under 50% off and 85% right in sign). Trends between faces are barely tested. No measured case had a halogen, a precursor or a large ligand, or was on Mo or a compound.", "That check is of clean faces. Among spectators only two values were checked, water's binding among O on Ru and CO's barrier to burning among O on Rh (with 0.44 of a layer, against the measured 0.5), and the mean absolute error was 0.18 eV (20% of the mean size) in rev-vdW-DF2, 0.33 (37%) in r²SCAN+rVV10, 0.18 (21%) in optB88-vdW and 0.27 (30%) in RPBE. These are too few for a pass.", "A lower arrangement may exist. A fragment that is no step's reactant has seldom had such a start.", "Of 161 random states and tops on covered faces, a search twice as long from another seed found one lower by over 0.1 eV for 29 (18%), by 1.12 eV at most, and only a higher one for 25. It found one for 1 of the 2 that had none.", "In 14 random cases with no spin in the narrower cells, VASP's r²SCAN+rVV10 gave the saddles' heights over their two ends within 0.008 eV of this program's on average (1.0% of their mean size), and 0.04 eV at worst."], "search": "The learned potential PET-MAD relaxed 56 starts, and then 32 changes to the lowest. Another learned potential relaxed the lowest again. DFT relaxed 2 of the proposed structures.", "reaction": "F(g) → F*", "its_energy_eV": {"covered": {"rev-vdW-DF2": -3.59, "r²SCAN+rVV10": -3.47, "optB88-vdW": -3.56, "RPBE": -3.09, "range": "0.50 eV, 15% of their mean size (0.12 eV without RPBE)", "signs": "agree"}, "clean": {"rev-vdW-DF2": -3.64, "r²SCAN+rVV10": -3.52, "optB88-vdW": -3.62, "RPBE": -3.18}}, "rise_from_the_clean_face_eV": {"rev-vdW-DF2": 0.05, "r²SCAN+rVV10": 0.04, "optB88-vdW": 0.05, "RPBE": 0.09, "range": "0.05 eV, of values near zero (0.01 eV without RPBE)", "signs": "agree"}, "in_rev-vdW-DF2": {"bonded": "F to 1 Ir", "bonded_on_the_clean_face": "F to 1 Ir", "bonds_to_the_slab_Å": {"F1–Ir(s)": [1.95]}, "bader_charge_e": -0.56, "work_function_eV": {"the_layer_alone": 5.92, "with_it": 6.26}, "wavenumbers_cm-1": "135 136 501", "to_the_nearest_spectators_Å": ["F1–C(l) 3.25", "F1–C(l) 3.26", "F1–C(l) 4.29"], "structure_Å": "F1 0.00 0.00 1.94; Ir(s) 0.06 -0.03 -0.02; C(l) 0.02 3.13 1.04; C(l) -2.70 -1.59 1.04; C(l) 1.40 -3.96 1.05"}, "run_times": ["a search for a fragment's layers with the learned potential PET-MAD (116 atoms): 1,825 s on 16 vCPUs (AMD EPYC).", "anneals by molecular dynamics, and relaxations with a learned potential, and not DFT (100 atoms): 67 s on one shared H100.", "relaxations with a learned potential, and not DFT, 2 runs (100 to 101 atoms): 1 s each on one shared H100.", "rev-vdW-DF2 relaxation of a slab in our DFT code, 7 runs (100 to 101 atoms): 61 to 132 s each on 16 vCPUs (AMD EPYC, Intel Xeon).", "rev-vdW-DF2 single point on a slab in our DFT code, with a search for lower electronic states, 3 runs (100 to 101 atoms): 84 to 508 s each on 16 vCPUs (AMD EPYC).", "a search for a fragment's poses with the learned potential PET-MAD (97 atoms): 52 s on 16 vCPUs (AMD EPYC).", "a search for a fragment's poses among spectators with the learned potential PET-MAD (101 atoms): 93 s on 16 vCPUs (Intel Xeon).", "r²SCAN+rVV10 single point on a slab in our DFT code, with a search for lower electronic states, 2 runs (100 to 101 atoms): 222 to 573 s each on 16 vCPUs (AMD EPYC, Intel Xeon).", "optB88-vdW single point on a slab in our DFT code, with a search for lower electronic states, 2 runs (100 to 101 atoms): 59 to 91 s each on 16 vCPUs (AMD EPYC).", "RPBE single point on a slab in our DFT code, with a search for lower electronic states, 2 runs (100 to 101 atoms): 48 to 87 s each on 16 vCPUs (AMD EPYC, Intel Xeon).", "rev-vdW-DF2 force constants of an adsorbate by finite differences in our DFT code (101 atoms): 164 s on 16 vCPUs (AMD EPYC)."]}